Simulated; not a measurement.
{"formula": "HgPu2F7", "space_group": "P-1", "property": "electric field gradients and quadrupole couplings", "method": {"name": "r²SCAN+U (U = 1 eV on Pu)", "program": "dft", "known_error": "These runs use the DFT code's usual PAW data, as the ground state did."}, "notes": ["The gradients are for atoms at rest. Vzz is the tensor's principal value of largest size. A coupling is the size of eQVzz/h, for the isotope's tabulated quadrupole moment Q (Stone, IAEA, INDC(NDS)-0833, 2021). A site's number counts its element's sites in the structure's order.", "Spin–orbit coupling is left out, which can move the gradients at and beside Hg and Pu. In our tests it moved some heavy elements' by next to nothing, and Bi's in Bi₂Se₃ by over half.", "We haven't compared a gradient at Hg with measurement, so the known error doesn't cover it.", "The gradients are those of the magnetic state, whose order, uneven filling of the orbitals or slight distortion can give a site a gradient or an asymmetry that the structure's symmetry forbids. Where it makes a site's atoms differ, the largest is given. An NQR line leaves out the hyperfine field of that order, which would split it.", "The remaining notes are on the crystal's structure and ground state.", "r²SCAN+U can choose the wrong magnetic order, or give one to a crystal that really has none."], "caution": "Some of these results are doubtful; see the notes after them.", "structure": {"cell": {"a": 4.489, "b": 6.96, "c": 7.04, "alpha": 118.29, "beta": 92.09, "gamma": 91.15}, "sites": [["Hg", "1a", 0, 0, 0], ["Pu", "2i", 0.4824, 0.6273, 0.307], ["F", "1f", 0.5, 0, 0.5], ["F", "2i", 0.0156, 0.3465, 0.7225], ["F", "2i", 0.3186, 0.632, 0.6096], ["F", "2i", 0.4904, 0.3146, 0.9852]], "relaxed_in": "r²SCAN+U (U = 1 eV on Pu)", "starting_structure": "a calculated one from the Alexandria database"}, "values": {"sites": {"Hg": {"Vzz_1e21_V_per_m2": -4.69, "asymmetry": 0.82, "Vzz_axis": "at 58° to its shortest bond (to F)", "isotope": "201Hg", "quadrupole_coupling_size_MHz": 43.9, "highest_NQR_line_MHz": 24.3}, "Pu": {"Vzz_1e21_V_per_m2": null}, "F1": {"Vzz_1e21_V_per_m2": 4.73, "asymmetry": 0.12}, "F2": {"Vzz_1e21_V_per_m2": 5.96, "asymmetry": 0.22}, "F3": {"Vzz_1e21_V_per_m2": 4.39, "asymmetry": 0.14}, "F4": {"Vzz_1e21_V_per_m2": 3.92, "asymmetry": 0.16}}}, "ground_state": {"method": "r²SCAN+U", "program": "dft", "energy_above_hull_meV_per_atom": 145, "magnetic_order": "ferromagnetic", "kind_of_order_is_decided_in_this_method": false}, "notes_on_the_results": {"notes": ["In 10²¹ V/m², Vzz comes out as +31.0 (asymmetry 0.39) at Pu. That isn't given as a value, since the f shell may be partly filled, and this calculation can't be relied on for which of its orbitals are filled.", "At F1, F2, F3 and F4, a coarser mesh of k-points may change the gradient by up to a quarter, or by 0.04 × 10²¹ V/m² where it is small.", "Where the asymmetry is near 1, Vzz's sign and axis say little.", "The remaining notes are on the crystal's structure and ground state.", "The crystal's relaxation moved far from the starting structure.", "The crystal's relaxation began in space group Cmmm with 10 atoms in the primitive cell, and didn't keep that symmetry.", "The ground state's moments on plutonium are the spins alone, without the orbital moments that spin–orbit coupling brings. The real moments on plutonium, and their order, may be quite different, or they may vanish.", "The magnetic order is undecided, since the lowest states are too close to rank with confidence.", "The electrons with a U may settle in several states, and this is the lowest that a search found in this cell. An order of f orbitals can distort a crystal far more here than it really does.", "The crystal comes out as a metal with its U, which suits insulators: a U favours moments, and an order of charges or orbitals that would open a gap can be missed."]}, "run_times": {"this_property": ["r²SCAN+U single point with electric field gradients (10 atoms, 2,160 k-points, spin-polarised): 10 min on 16 vCPUs (Intel Xeon).", "r²SCAN+U single point with electric field gradients on a coarser k-mesh as a check (10 atoms, 1,008 k-points, spin-polarised): 1.9 min on 16 vCPUs (Intel Xeon).", "Together these used 3.2 vCPU-hours."]}}